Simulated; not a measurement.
{"formula": "K2MgRuH6", "space_group": "P-3m1", "property": "band gap", "method": {"name": "HSE06, without phonons or spin–orbit coupling, but for the values that name the coupling", "program": "dft", "known_error": "In our tests on 13 compounds of Ru, Rh or Os without moments, to which it gave under 2.3 eV, HSE06's gap was always wider than the measured one, by 0.35 eV on average."}, "notes": ["If this gap lies between the filled and the empty d levels of Ru, excitations within that shell can absorb light far below it."], "values": {"band_gap_eV": 3.58, "gap_type": "indirect", "valence_top_at": "M", "conduction_bottom_at": "L", "least_direct_gap_eV": 3.62, "least_direct_gap_at": "L", "band_gap_with_spin_orbit_eV": 3.53}, "structure": {"cell": {"a": 5.884, "c": 4.953}, "sites": [["K", "2d", "1/3", "2/3", 0.3151], ["Mg", "1a", 0, 0, 0], ["Ru", "1b", 0, 0, 0.5], ["H", "6i", 0.1385, 0.8615, 0.7014]], "relaxed_in": "r²SCAN", "starting_structure": "a calculated one from the Alexandria database"}, "ground_state": {"method": "r²SCAN", "program": "dft", "energy_above_hull_meV_per_atom": 0, "band_gap_eV": 2.55, "magnetic_order": "none"}, "notes_on_the_results": {"notes": ["The gap with spin–orbit coupling is HSE06's, less the 0.05 eV that the coupling takes from the gap in r²SCAN on this structure."]}, "run_times": {"this_property": ["HSE06 single point with band energies (10 atoms, 80 k-points, bands at 5 k-points): 12 s on 16 vCPUs (AMD EPYC).", "r²SCAN+SOC single point with band energies (10 atoms, 80 k-points, with a search for the band edges over many further k-points): 10 s on 16 vCPUs (AMD EPYC).", "Together these used 5.9 vCPU-minutes.", "Of these, the runs added for a study of the band edges with spin–orbit coupling (methods run: r²SCAN+SOC) used 2.7 vCPU-minutes.", "A calculation may also rest on runs that weren't added for it."]}}